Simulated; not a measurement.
{"formula": "Sr2MgTeO6", "space_group": "C2/m", "property": "surface energy and band edges", "of": {"face": "(2 0 -1)", "termination": "half a plane of Mg, with SrO2 at 1.10 Å beneath it as cut"}, "method": {"name": "r²SCAN on a slab, with HSE06 for the band edges that are marked so", "program": "dft", "known_error": "In our tests on ten faces, ionisation energies were on average 0.4 eV off in HSE06 and 0.8 in r²SCAN, and up to 1.1 and 1.7 too low (MgO), and seven faces' affinities 0.3 and 0.4 eV off on average, and up to 0.9 and 1.2; the surface energy is untested."}, "notes": ["The band edges are the crystal's own, and leave out the face's states in the gap.", "The cut leaves half of one plane on each side, and a face that ends in a whole plane can have very different values.", "The cut breaks 22.1 Sr–O (2.67 to 3.07 Å) and 11.0 Mg–O (2.06 to 2.07 Å) bonds per nm², for the two new faces together.", "The slab is bare and stoichiometric. A learned potential (PET-OMat) chose its cut and starting positions, from which r²SCAN relaxed it, with its middle held. A reconstruction may have been missed.", "The values leave out spin–orbit coupling.", "The remaining notes are on the crystal's structure and ground state.", "The gap in r²SCAN is typically 20 to 30% too narrow, by our tests."], "caution": "Some of these results are doubtful; see the notes after them.", "structure": {"cell": {"a": 9.694, "b": 5.596, "c": 5.63, "beta": 125.43}, "sites": [["Sr", "4i", 0.2499, 0, 0.7481], ["Mg", "2a", 0, 0, 0], ["Te", "2d", 0, 0.5, 0.5], ["O", "4i", 0.2594, 0, 0.2133], ["O", "8j", 0.024, 0.2584, 0.2842]], "relaxed_in": "r²SCAN", "starting_structure": "a calculated one from the Materials Project", "slab": {"atoms": 100, "thickness_A": 22.9, "surface_cell": {"a": 5.6, "b": 9.7, "gamma": 90.1}}}, "values": {"surface_energy_J_per_m2": 1.4, "ionisation_energy_eV": 4.63, "electron_affinity_eV": 1.09, "ionisation_energy_hse06_eV": 5.38, "electron_affinity_hse06_eV": 0.79, "gap_at_face_eV": 3.16, "empty_surface_states_below_conduction_bottom_eV": 0.38, "tensile_surface_stress_averaged_over_directions_N_per_m": -1.1, "outer_atoms_move_out_from_slab_middle_A": {"Mg": -0.49}}, "ground_state": {"method": "r²SCAN", "program": "dft", "energy_above_hull_meV_per_atom": 0, "magnetic_order": "none"}, "notes_on_the_results": {"notes": ["The lowest of the face's empty states lies only 1.47 eV under the vacuum level, and so may reach well outside the face."]}, "run_times": {"this_property": ["The learned potential PET-OMat, first guess at the structure, which DFT may not use (10 atoms): 14 s on 4 vCPUs (AMD EPYC).", "The learned potential PET-OMat, screening and relaxations of candidate slabs, 4 runs (at most 128 atoms): from 88 s (1 face) to 9.6 min (12 faces) on 16 vCPUs (AMD EPYC), summing to 15 min.", "r²SCAN relaxation in a fixed cell, 6 runs (cell with vacuum): from 24 s (40 atoms, 9 k-points, 9 steps) to 57 s (100 atoms, 6 k-points, 7 steps) on 16 vCPUs (AMD EPYC), summing to 3.7 min.", "r²SCAN single point, 11 runs: from 9 s (20 atoms, 72 k-points) to 55 s (100 atoms, 12 k-points, cell with vacuum) on 16 vCPUs (AMD EPYC), summing to 4.6 min.", "r²SCAN single point (10 atoms, 108 k-points): 14 s on 4 vCPUs (AMD EPYC).", "r²SCAN single point with band energies, 3 runs (12 k-points, cell with vacuum): from 76 s (60 atoms, bands at 29 k-points) to 2.4 min (100 atoms, bands at 22 k-points) on 16 vCPUs (AMD EPYC), summing to 5.6 min.", "r²SCAN single point with band energies, 2 runs (10 atoms, bands at 1 k-point): 6 s (48 k-points) and 9 s (60 k-points) on 4 vCPUs (AMD EPYC).", "HSE06 single point with band energies (10 atoms, 48 k-points, bands at 2 k-points): 16 s on 16 vCPUs (AMD EPYC).", "HSE06 single point, 3 runs (6 k-points, cell with vacuum): from 7.2 min (40 atoms) to 40 min (60 atoms) on 16 vCPUs (AMD EPYC), summing to 81 min.", "Together these used 30 vCPU-hours.", "These runs were for 3 cuts of its faces together."]}}